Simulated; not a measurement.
{"formula": "SrSnF4", "space_group": "P4/mmm", "property": "electric field gradients and quadrupole couplings", "method": {"name": "r²SCAN", "program": "dft", "known_error": "In our tests on 74 crystals, 83 quadrupole couplings of various elements lay typically 10% from the measured ones, and within 25% four times in five, though small ones can be far off."}, "notes": ["The gradients are for atoms at rest. Vzz is the tensor's principal value of largest size. A coupling is the size of eQVzz/h, for the isotope's tabulated quadrupole moment Q (Stone, IAEA, INDC(NDS)-0833, 2021).", "Spin–orbit coupling is left out, which can move the gradients at and beside Sn. In our tests it moved some heavy elements' by next to nothing, and Bi's in Bi₂Se₃ by over half.", "The remaining notes are on the crystal's structure and ground state.", "The gap of a halide in r²SCAN is typically 25 to 35% too narrow, by our tests."], "caution": "Some of these results are doubtful; see the notes after them.", "structure": {"cell": {"a": 4.107, "c": 5.799}, "sites": [["Sr", "1a", 0, 0, 0], ["Sn", "1d", 0.5, 0.5, 0.5], ["F", "4i", 0, 0.5, 0.2484]], "relaxed_in": "r²SCAN", "starting_structure": "a calculated one from the Alexandria database"}, "values": {"sites": {"Sr": {"Vzz_1e21_V_per_m2": -0.28, "asymmetry": 0.0, "Vzz_axis": "along c", "isotope": "87Sr", "quadrupole_coupling_size_MHz": 2.08, "highest_NQR_line_MHz": 0.347}, "Sn": {"Vzz_1e21_V_per_m2": 0.45, "asymmetry": 0.0}, "F": {"Vzz_1e21_V_per_m2": 1.7, "asymmetry": 0.88}}}, "ground_state": {"method": "r²SCAN", "program": "dft", "energy_above_hull_meV_per_atom": 80, "magnetic_order": "none"}, "notes_on_the_results": {"notes": ["Where the asymmetry is near 1, Vzz's sign and axis say little.", "The remaining notes are on the crystal's structure and ground state.", "Another structure of this formula, one built by analogy with a form of BaSnF₄, in space group P4/nmm, lies 53 meV per atom below the crystal."]}, "run_times": {"this_property": ["r²SCAN single point with electric field gradients (6 atoms, 392 k-points): 5 s on 4 vCPUs (AMD EPYC)."]}}